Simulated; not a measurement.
{"formula": "CdIn2GeAs4", "space_group": "I-42m", "property": "infrared spectrum", "method": {"name": "r²SCAN+rVV10, from the harmonic vibrations at Γ and the Born charges, with the response to a field in r²SCAN", "program": "dft", "known_error": "In our tests of r²SCAN on 200 measured infrared and Raman lines of 41 crystals, half of the frequencies were within 1.6% and nine in ten within 7%, soft ones worst, but no intensity was compared with a measurement."}, "notes": ["By symmetry, the optical modes are 2A1 + 2B1, seen in Raman spectra alone; 4B2 + 6E, seen in both Raman and infrared spectra; and A2, seen in neither.", "The lines are at their harmonic, transverse frequencies. Stability away from Γ wasn't calculated. Intensities are areas, averaged over directions and for a mole of the formula as it's written. A relative one has the largest as 100, and is null where symmetry forbids the line. Brackets give the direction of the field that is absorbed. Only the main shares of the kinetic energy are given. A line with no motion named may still stretch bonds."], "caution": "Some of these results are doubtful; see the notes after them.", "structure": {"cell": {"a": 6.022, "c": 11.698}, "sites": [["Cd", "2a", 0, 0, 0], ["In", "4d", 0, 0.5, 0.25], ["Ge", "2b", 0, 0, 0.5], ["As", "8i", 0.235, 0.235, 0.3812]], "relaxed_in": "r²SCAN+rVV10", "starting_structure": "a calculated one from the Alexandria database"}, "values": {"infrared_active_lines": 10, "strongest_line_cm-1": null}, "ground_state": {"method": "r²SCAN+rVV10", "program": "dft", "energy_above_hull_meV_per_atom": 6, "magnetic_order": "none"}, "notes_on_the_results": {"notes": ["In r²SCAN+rVV10 the least direct gap is only 0.14 eV, which is too small for us to rely on the response to a field. The response to a field didn't converge with the k-points. The DFT code puts the error of ε∞ at 5.4. So the spectrum's numbers are only as calculated, and none but the number of lines counts as a value.", "The second strongest line, at 258 cm⁻¹, is 95% as strong as the strongest, so a small error could make them change places.", "The Born charges, as means over directions and each element's atoms, are 2.19 for Cd, 2.59 for In, 2.07 for Ge and −2.36 for As.", "The highest longitudinal wave lies at 267 cm⁻¹.", "The remaining notes are on the crystal's structure and ground state.", "In r²SCAN+rVV10, a gap as narrow as this crystal's is often half the real one, or less."]}, "run_times": {"this_property": ["r²SCAN+rVV10 finite-difference Γ-point phonons with their ground state (8 atoms, 200 k-points): 3.1 min on 16 vCPUs (AMD EPYC).", "r²SCAN DFPT permittivity and Born charges with their ground state, 2 runs (8 atoms): 24 min (200 k-points, 6,336-point non-uniform k-mesh for the field's response in a reduced basis) and 73 min (800 k-points) on 32 vCPUs (AMD EPYC).", "Together these used 53 vCPU-hours."]}}